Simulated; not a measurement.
{"formula": "ZrO2", "space_group": "P4_2/nmc", "property": "the electronic permittivity and Born charges in a chosen functional, on the same structure", "method": {"name": "the electrons' response, starting from the crystal as relaxed in r²SCAN", "program": "our DFT code", "settings": {"functional": "r2scan"}, "run_in": "r²SCAN", "as_run": ["Our DFT code calculated the response to a field by perturbation theory in r²SCAN, on the structure from r²SCAN."], "by_quantity": ["birefringence: r²SCAN, on the structure from r²SCAN, of the electrons alone, at long wavelengths; in size", "electronic permittivity: r²SCAN, on the structure from r²SCAN", "refractive index: r²SCAN, on the structure from r²SCAN, of the electrons alone, at long wavelengths"], "in_general": "Perturbation theory in the chosen functional, with no U, gives the electrons' response to a uniform field, with local fields and exchange and correlation. The structure and magnetic order stay the ground state's, so a difference between functionals is the electrons' alone. Against about 20 crystals' measurements, the mean permittivity in PBEsol was typically 10% high, in r²SCAN 4% high and in HSE06 2% off, more at narrow gaps. Our DFT code, or in a repeat VASP, gives the permittivity and the Born charges, and our own scripts impose the crystal's symmetry and the charges' sum rule, and take square roots for the indices."}, "notes": ["Our DFT code calculated the response to a field by perturbation theory in r²SCAN, on the structure from r²SCAN."], "values": {"electronic_permittivity_in_r²SCAN": 5.07, "refractive_index_in_r²SCAN": 2.253, "birefringence_in_r²SCAN": 0.132}, "structure": {"origin_choice": 2, "cell": {"a": 3.601, "c": 5.228}, "sites": [["Zr", "2a", 0.75, 0.25, 0.75], ["O", "4d", 0.25, 0.25, 0.0532]], "relaxed_in": "r²SCAN", "starting_structure": "a calculated one from the Materials Project"}, "notes_on_the_results": {"notes": ["Electronic permittivity ε∞, with the ions held: 5.27 in the plane of a and b and 4.68 along c, with a mean of 5.07. Well below the gap and above the vibrations, the mean gives a refractive index of 2.253, and the birefringence is 0.132, with the lower index for a field along c.", "Born charges in e, as means over directions: Zr +5.44, O −2.72 (principal values −3.67, −2.44 and −2.06)."]}, "run_times": {"this_calculation": ["Our DFT code, r²SCAN single point (6 atoms, 150 k-points): 2 s on 4 vCPUs (AMD EPYC).", "Our DFT code, r²SCAN DFPT permittivity and Born charges with their ground state (6 atoms, 150 k-points, 600-point k-mesh for the field's response in a reduced basis): 32 s on 4 vCPUs (AMD EPYC).", "Together these used 2.3 vCPU-minutes."]}}